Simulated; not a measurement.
{"material": "amorphous Zn₄₂In₃₀Mg₂₈ oxide", "family": "amorphous oxide semiconductors", "design": {"base": "Zn", "second": "In", "second_percent": 30, "third": "Mg", "third_percent": 28, "fourth": null, "fourth_percent": 0}, "nominal_atomic_percent": {"In": 13.95, "Mg": 13.02, "O": 53.49, "Zn": 19.53}, "method": "One cell of this glass, which learned potentials quenched from the melt and DFT then relaxed. One cell's values scatter about the glass's. Springs kept the hot anions from pairing. So fast a quench leaves more disorder than a real glass has, and the composition may really crystallise or unmix. VASP then calculated the cells in r²SCAN+rVV10 at one k-point, without spin. A cell counts as relaxed if no force is over 0.15 eV/Å. A learned potential proposes how the ions follow a strain or a field, and directions in which it slides are pinned. That can leave one cell's modulus a fifth too high. The moduli are Voigt's averages, an upper bound. Neighbours are counted within 1.32 times the cation's usual distance to its three nearest anions, and their means are over the cations. The mean bond length averages each kind of bond's median. The formation energy is from the elements' crystals and molecules, whose runs had their own cutoff and k-meshes, with no correction. The electrons' responses are plain r²SCAN's. ε∞ is from our DFT code, by perturbation theory on a 3×3×3 mesh, with the cells as VASP had relaxed them. The ions' part of κ is VASP's, with Born charges from a finite field at one k-point. The spectrum is VASP's, of independent electrons on a 3×3×3 mesh, with the empty bands raised by HSE06's shift. Tauc's line is fitted where α is 30,000 to 200,000 per cm, and no gap is given where it ends well below the cells' lowest transitions. The index is at 633 nm, from our DFT code's ε∞, with that spectrum's dispersion.", "check_against_measurements": {"summary": "Against measurements on dense films and bulk glasses of oxides and oxynitrides, this method's mean error, and its root-mean-square error in a change, were: density 1% low and 5% (45 cases); Young's modulus 18% low and 21% (29 cases); index 1% high and 3% (34 cases); dielectric constant κ 3% low and 37% (76 cases); Tauc gap 13% low and 23% (31 cases, and 1 with no value). Over amorphous materials of all sorts, they were 1% high and 2% for 50 bond lengths, and 1% high and 13% for 53 coordination numbers. No formation energy or thermal conductivity was compared. Those cases had ε∞ from VASP's finite field at one k-point, so the index and κ with our DFT code's ε∞ haven't been compared with measurements.", "properties": {"density": {"bar": "met", "least_change_taken_as_resolved": "12%"}, "Young's modulus": {"bar": "missed, with an error in a change of 21% (23% among films), against a bar of 11% and 64% for predicting no change", "least_change_taken_as_resolved": "26%"}, "refractive index": {"bar": "missed, with an error in a change of 4.1% among films, against a bar of 3.5% and 19% for predicting no change", "least_change_taken_as_resolved": "7%"}, "dielectric constant κ": {"bar": "missed, with an error in a change of 37% (45% among films), against a bar of 15% and 90% for predicting no change", "least_change_taken_as_resolved": "57%"}, "mean bond length": {"bar": "missed, with an error in a change of 2.7% among films, against a bar of 2% and 22% for predicting no change", "least_change_taken_as_resolved": "4%"}, "mean coordination number": {"bar": "missed, with an error in a change of 13% (15% among films), against a bar of 10% and 69% for predicting no change", "least_change_taken_as_resolved": "17%"}}}, "atoms_in_the_cell": {"In": 14, "Mg": 13, "O": 54, "Zn": 20}, "density_g_per_cm3": 5.293, "youngs_modulus_gpa": 100.372, "mean_coordination": 4.596, "mean_bond_length_angstrom": 2.051, "formation_energy_ev_per_atom": -1.927, "static_dielectric_constant": 12.906, "refractive_index": 2.03, "bulk_modulus_gpa": 97.195, "shear_modulus_gpa": 37.794, "electronic_dielectric_constant": 3.912, "hse06_gap_between_levels_at_gamma_ev": 2.642, "failures": [], "structure_from_the_learned_potential": {"cubic_cell_side_angstrom": 10.91, "positions_angstrom": {"In": [[4.879, 9.512, 7.369], [2.562, 3.169, 7.552], [9.472, 4.451, 1.977], [8.431, 8.481, 9.463], [10.504, 0.376, 10.259], [4.682, 8.73, 10.833], [5.728, 5.076, 1.988], [9.64, 0.153, 6.655], [1.472, 8.606, 10.272], [0.388, 5.738, 5.043], [6.635, 0.581, 4.839], [5.917, 6.507, 5.033], [2.964, 0.582, 10.338], [3.834, 5.59, 10.221]], "Mg": [[8.763, 10.441, 2.99], [8.745, 6.993, 3.814], [7.896, 2.071, 1.65], [3.11, 4.368, 4.63], [7.774, 5.039, 10.192], [1.366, 3.251, 10.542], [1.741, 10.601, 7.288], [4.959, 2.899, 10.404], [8.367, 5.811, 7.096], [6.556, 3.46, 7.852], [10.827, 7.953, 7.191], [3.238, 1.024, 5.145], [1.723, 10.639, 2.251]], "O": [[1.715, 1.36, 3.657], [0.345, 9.787, 6.198], [4.343, 10.263, 9.216], [9.145, 9.071, 7.607], [4.103, 4.182, 0.998], [6.454, 5.021, 6.604], [8.588, 10.436, 4.949], [10.287, 5.959, 6.885], [0.529, 3.736, 1.51], [4.704, 0.339, 3.946], [8.454, 8.548, 2.472], [7.321, 3.904, 1.124], [1.71, 7.272, 6.368], [0.636, 3.592, 8.705], [0.405, 7.237, 9.06], [2.092, 5.64, 3.449], [4.91, 1.137, 0.413], [9.99, 9.285, 10.595], [0.775, 7.592, 1.121], [9.628, 1.118, 8.47], [6.691, 9.359, 10.131], [7.767, 6.606, 8.87], [1.853, 5.215, 10.802], [2.246, 9.141, 3.519], [5.672, 4.621, 9.435], [1.347, 10.448, 9.18], [1.829, 1.456, 6.646], [3.289, 10.119, 6.239], [9.439, 5.01, 4.029], [8.379, 3.873, 8.544], [4.567, 7.962, 4.661], [3.304, 7.608, 9.643], [8.871, 1.367, 0.182], [4.933, 4.814, 4.004], [10.693, 10.3, 2.616], [7.191, 0.674, 2.759], [6.286, 1.955, 9.061], [3.953, 2.872, 5.813], [4.973, 7.448, 7.298], [5.432, 6.755, 0.561], [3.113, 2.538, 9.577], [2.943, 5.151, 8.191], [1.14, 1.256, 0.551], [9.962, 2.222, 5.96], [2.758, 9.779, 0.692], [5.372, 9.315, 1.829], [9.373, 2.473, 2.878], [7.855, 7.172, 5.606], [6.546, 10.35, 6.613], [1.467, 4.072, 5.657], [7.173, 2.483, 5.511], [6.932, 6.399, 3.081], [10.722, 7.512, 4.013], [9.292, 5.739, 0.383]], "Zn": [[5.412, 0.397, 2.049], [10.015, 3.038, 7.75], [2.793, 8.426, 5.329], [1.577, 7.404, 2.851], [0.245, 9.427, 4.322], [5.66, 3.57, 5.284], [8.837, 3.138, 4.656], [0.821, 5.476, 8.236], [2.226, 4.74, 1.763], [6.732, 7.943, 1.868], [8.169, 2.07, 9.494], [7.816, 8.954, 6.149], [5.945, 6.185, 8.278], [0.34, 2.006, 2.372], [3.099, 6.988, 7.669], [10.108, 8.624, 1.544], [0.818, 2.263, 5.17], [6.069, 0.239, 9.833], [4.273, 9.327, 3.396], [0.146, 6.142, 10.784]]}}, "structure_relaxed_by_dft": {"cubic_cell_side_angstrom": 10.871, "positions_angstrom": {"In": [[4.874, 9.484, 7.388], [2.56, 3.152, 7.53], [9.42, 4.454, 1.976], [8.426, 8.426, 9.444], [10.473, 0.369, 10.234], [4.674, 8.706, 10.795], [5.69, 5.062, 1.98], [9.608, 0.15, 6.644], [1.477, 8.567, 10.233], [0.389, 5.717, 5.02], [6.619, 0.582, 4.855], [5.887, 6.477, 5.021], [2.96, 0.592, 10.314], [3.814, 5.564, 10.176]], "Mg": [[8.723, 10.425, 2.973], [8.715, 6.979, 3.81], [7.845, 2.078, 1.638], [3.094, 4.331, 4.614], [7.723, 5.022, 10.143], [1.356, 3.239, 10.507], [1.743, 10.551, 7.271], [4.96, 2.898, 10.366], [8.335, 5.775, 7.079], [6.551, 3.41, 7.772], [10.779, 7.924, 7.155], [3.227, 1.003, 5.137], [1.727, 10.628, 2.237]], "O": [[1.732, 1.374, 3.625], [0.352, 9.75, 6.177], [4.325, 10.249, 9.203], [9.121, 9.044, 7.593], [4.074, 4.151, 0.997], [6.429, 5.0, 6.569], [8.561, 10.393, 4.935], [10.243, 5.931, 6.855], [0.499, 3.731, 1.493], [4.69, 0.323, 3.958], [8.426, 8.53, 2.478], [7.276, 3.893, 1.099], [1.688, 7.236, 6.337], [0.643, 3.585, 8.681], [0.391, 7.216, 9.024], [2.074, 5.607, 3.444], [4.902, 1.144, 0.417], [9.969, 9.246, 10.573], [0.791, 7.555, 1.113], [9.61, 1.122, 8.453], [6.669, 9.307, 10.065], [7.73, 6.581, 8.833], [1.843, 5.201, 10.756], [2.229, 9.133, 3.502], [5.659, 4.607, 9.403], [1.349, 10.412, 9.158], [1.824, 1.441, 6.625], [3.294, 10.058, 6.229], [9.399, 5.003, 4.029], [8.351, 3.869, 8.491], [4.473, 7.823, 4.523], [3.311, 7.59, 9.573], [8.833, 1.348, 0.196], [4.902, 4.772, 3.972], [10.652, 10.309, 2.592], [7.155, 0.713, 2.787], [6.274, 1.95, 9.029], [3.947, 2.845, 5.799], [4.976, 7.423, 7.202], [5.369, 6.736, 0.586], [3.111, 2.543, 9.55], [2.957, 5.131, 8.148], [1.146, 1.259, 0.557], [9.925, 2.2, 5.929], [2.756, 9.74, 0.7], [5.376, 9.308, 1.813], [9.315, 2.482, 2.872], [7.825, 7.138, 5.593], [6.532, 10.32, 6.619], [1.46, 4.05, 5.653], [7.151, 2.474, 5.581], [6.922, 6.355, 3.074], [10.684, 7.496, 3.991], [9.226, 5.751, 0.388]], "Zn": [[5.376, 0.435, 2.07], [9.994, 3.039, 7.705], [2.779, 8.388, 5.298], [1.594, 7.383, 2.84], [0.241, 9.415, 4.298], [5.645, 3.547, 5.24], [8.791, 3.144, 4.655], [0.829, 5.465, 8.191], [2.219, 4.709, 1.756], [6.702, 7.911, 1.885], [8.161, 2.079, 9.458], [7.787, 8.912, 6.144], [5.909, 6.156, 8.229], [0.305, 1.983, 2.354], [3.098, 6.965, 7.612], [10.086, 8.58, 1.554], [0.813, 2.244, 5.138], [6.076, 0.237, 9.807], [4.254, 9.287, 3.361], [0.131, 6.109, 10.744]]}}, "run_times": ["r²SCAN response to a field in our DFT code, 4 runs (99 to 101 atoms): 27 to 33 s each on one H100."]}